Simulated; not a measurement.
{"formula": "EuAl2Se2S2", "space_group": "Cccm", "property": "orbital make-up of the electronic states", "method": {"name": "r²SCAN+rVV10, with Löwdin's projections of the states", "program": "our DFT code", "known_error": "In our tests on 61 crystals, our DFT code and VASP agreed within 0.05 eV on a centre and 1 point on a share nine times in ten, but another choice of orbitals often changes a share by 10 to 60% of itself, and typically moves a centre by 0.1 eV, or by 0.3 for an early metal's d and 0.7 for a metal's p."}, "notes": ["Our DFT code projects the states on free atoms' orbitals, made orthogonal by Löwdin's method, and our own script averages over energy, so counts and shares are approximate.", "A shell's centre is the mean energy of the middle 80% of its filled states, over all its element's atoms, and its marks are the means around their 10% and 90% points. Its count includes its share of the bonds, so a formally empty shell has one too.", "Energies are from the valence-band top, and states are counted down to −12 eV, or −17 for Eu 5d, Al 3p, Se 4p and S 3p. A shell may have gaps between its marks, so its centre is a mean and needn't be a level. Weight in a distant band can pull a mark far out, and the centre too.", "The shares of the highest filled and the lowest empty state are means over any states that are degenerate with them. Those within 0.3 eV can differ, since a flatter band nearby can outweigh that state.", "The rest of the states lies in shells that aren't named, such as most elements' outer s, or in no orbital, as between the atoms. Most metals' empty p shells aren't projected on, so their neighbours' counts and shares take in part of that weight.", "The d shell of Eu is wide enough to take in part of the neighbours' states, so its weight in the filled states can be too high.", "These states are calculated without spin–orbit coupling, which would split Eu 4f and Se 4p.", "The remaining notes are on the crystal's structure and ground state.", "r²SCAN can make the volume of a compound of divalent Eu 5% too small.", "r²SCAN puts europium's filled 4f states too high, so the real gap may be much wider than r²SCAN's.", "r²SCAN+rVV10 can choose the wrong magnetic order, or give one to a crystal that really has none."], "caution": "The crystal's structure or ground state is in some doubt; see the notes after the results.", "values": {"filled_shells": {"Eu 5d": {"electrons_per_atom": 1.2, "centre_eV": null, "lower_mark_eV": null, "upper_mark_eV": -3.2}, "Eu 4f": {"electrons_per_atom": 7.0, "centre_eV": -0.07, "lower_mark_eV": -0.1, "upper_mark_eV": 0.0}, "Al 3p": {"electrons_per_atom": 1.6, "centre_eV": null, "lower_mark_eV": null, "upper_mark_eV": -3.8}, "Se 4p": {"electrons_per_atom": 4.6, "centre_eV": -4.17, "lower_mark_eV": -6.7, "upper_mark_eV": -3.0}, "S 3p": {"electrons_per_atom": 4.7, "centre_eV": -4.52, "lower_mark_eV": -6.9, "upper_mark_eV": -3.1}}, "shares_within_0.3_eV_of_the_valence_band_top_percent": {"Eu 4f": 99}, "shares_within_0.3_eV_of_the_conduction_band_bottom_percent": {"Eu 5d": 75, "Al 3p": 3, "Se 4p": 1, "Eu 4f": 1, "S 3p": 1, "the rest": 20}, "shares_of_the_highest_filled_state_percent": {"Eu 4f": 96, "Se 4p": 2, "S 3p": 1, "Eu 5d": 1}, "shares_of_the_lowest_empty_state_percent": {"Eu 5d": 82, "Al 3p": 1, "Eu 4f": 1, "the rest": 16}, "other_spins_edge_below_the_valence_band_top_eV": 2.44, "other_spins_edge_above_the_conduction_band_bottom_eV": 0.38, "top_and_bottom_have_opposite_spins": false}, "structure": {"cell": {"a": 6.085, "b": 10.509, "c": 10.647}, "sites": [["Eu", "4a", 0, 0, 0.25], ["Al", "8l", 0.0076, 0.2621, 0], ["Se", "8k", 0.25, 0.25, 0.3303], ["S", "8l", 0.2302, 0.0871, 0]], "relaxed_in": "r²SCAN+rVV10", "starting_structure": "a calculated one, made by putting other elements into a structure from the Materials Project or the Crystallography Open Database and relaxing it with the learned potential PET-OMat"}, "ground_state": {"method": "r²SCAN+rVV10", "program": "our DFT code", "energy_above_hull_meV_per_atom": 6, "magnetic_order": "ferromagnetic", "kind_of_order_is_decided_in_this_method": false}, "notes_on_the_results": {"notes": ["Part of Eu 5d lies far down, among the s bands, which pull its lower mark down to −14.6 eV, and can pull its centre too, which comes out at −6.07 eV, so neither is given as a value.", "Part of Al 3p lies far down, among the s bands, which pull its lower mark down to −14.7 eV, and can pull its centre too, which comes out at −8.17 eV, so neither is given as a value.", "The remaining notes are on the crystal's structure and ground state.", "The magnetic order is undecided, since the lowest states are too close to rank with confidence.", "The gap depends on the order: in r²SCAN+rVV10 and on the same k-points, another state, with opposed spins and no net moment, has a gap that is 0.19 eV wider."]}, "run_times": {"this_property": ["Our DFT code, r²SCAN+rVV10 single point with density of states (14 atoms, 75 k-points, 726-point k-mesh for the density of states, spin-polarised): 85 s on 16 vCPUs (Intel Xeon)."]}}